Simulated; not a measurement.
{"formula": "Zr6CuGa2", "space_group": "P-62m", "property": "optical response and colour of a metal", "method": {"name": "r²SCAN", "program": "dft", "known_error": "In our tests on 21 metals, its reflectance near 633 nm missed the measured one by 4 percentage points in the median, but by 19 to 28 in copper, TiN and AuAl₂, and in an earlier test by 38 in VN."}, "notes": ["The spectrum is that of independent particles, without local fields or spin–orbit coupling. The free electrons' damping isn't calculated, but taken as 0.1 eV. The transitions between bands are smeared by 0.1 eV, and their lifetimes, which would smooth peaks and dips, are left out.", "A reflectance is a flat surface's at normal incidence, and the colour is that of its mirror reflection in daylight. They and ε are means over polarisations. The film is free-standing and has that mean ε, and the sunlight is AM1.5G. The sphere is far smaller than the wavelength, and a value for a range is a mean over photon energy.", "The lowest plasmon is taken as the first energy at which ε₁ rises through zero with an ε₂ under 2, or under 5 if that zero is sharp. The strongest peak of energy loss can lie far higher. Over 8 eV ε₁ often grazes zero, so the plasmon can be many eV wide, and another zero could have counted. Its energy hasn't been tested against measurement."], "structure": {"cell": {"a": 7.798, "c": 3.453}, "sites": [["Zr", "3f", 0.4035, 0, 0], ["Zr", "3g", 0.7393, 0, 0.5], ["Cu", "1a", 0, 0, 0], ["Ga", "2d", "1/3", "2/3", 0.5]], "relaxed_in": "r²SCAN", "starting_structure": "a calculated one from the Alexandria database"}, "values": {"unscreened_plasma_energy_of_free_electrons_eV": 3.99, "least_unscreened_plasma_energy_over_polarisations_eV": 2.46, "polarisation_of_plasmon_and_onset": "along c", "lowest_plasmon_eV": 15.88, "interband_onset_eV": null, "reflectance_percent": {"450 nm": 50, "550 nm": 58, "633 nm": 58, "650 nm": 57}, "permittivity_at_633_nm": {"ε1": -0.74, "ε2": 23}, "interband_ε2": {"0.5 eV": 49, "0.75 eV": 34, "1 eV": 19, "1.25 eV": 19, "1.5 eV": 27, "2 eV": 22, "3 eV": 12, "5 eV": 9.6}, "plasmonic_quality_−ε1/ε2_at_633_nm": 0.03, "colour_CIELAB": {"L*": 80, "a*": -2, "b*": 7, "C*": 7}, "sunlight_absorbed_by_an_opaque_piece_percent": 42, "daylight_through_a_10_nm_film_percent": 23, "width_of_hyperbolic_range_eV": 0.0, "absorption_of_a_small_sphere_in_water_um2_per_um3": {"400 to 700 nm": 17, "700 to 1350 nm": 5.3}, "mean_interband_ε2_from_800_to_2500_nm": 27}, "ground_state": {"method": "r²SCAN", "program": "dft", "energy_above_hull_meV_per_atom": 39, "magnetic_order": "none"}, "notes_on_the_results": {"notes": ["The free electrons' plasma energy is 3.99 eV (2.5 across c and 6.0 along c). The plasmon is given for light polarised along c, where the crystal conducts best. That polarisation's ε₁ first rises through zero at 3.54 eV, but with an ε₂ of 8.9 that is too damped to count as a plasmon. The lowest zero that is sharp, or has little loss, is the plasmon at 15.88 eV.", "Up to 8 eV, the mean ε₂ of the transitions between bands has a local peak of 26 at 1.6 eV. For light polarised along c, the ε₂ of the transitions between bands is already over 1 at 0.3 eV, the lowest energy that is looked at, so no onset is given. A clear window, in which it stays under 1 just above the plasmon, is looked for only where the plasmon lies under 5 eV.", "At 633 nm, by axis, ε is 4.7 + 23i across c and −12 + 21i along c. Depending on the polarisation, it reflects 53% across c and 67% along c, a contrast of 14 points.", "The absorption of a small sphere of it in water has no strong, clear peak between 0.5 and 5 eV, but rises to 54 μm² per μm³ by 5 eV. The sphere's plasmon needs ε₁ near −3.5 and a small ε₂.", "From 1.02 eV to 2.19 eV, ε₁ is negative for one polarisation and positive for another, and that is the widest of several such stretches. But to count as hyperbolic it has to be larger in size than ε₂ in both, and no such range is 0.05 eV wide. Within that stretch it comes nearest at 1.20 eV, where ε is 7.9 + 20i across c and −7.3 + 17i along c."]}, "run_times": {"this_property": ["r²SCAN single point with independent-particle optics (9 atoms, 468 k-points, 144 bands, k·p interpolation between the k-points): 1.7 min on 4 vCPUs (AMD EPYC)."]}}